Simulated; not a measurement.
{"material": "amorphous Ga₄₁In₃₂Zn₂₇ oxide", "nominal_atomic_percent": {"Ga": 17.34, "In": 13.53, "O": 57.72, "Zn": 11.42}, "how_its_cells_were_made": "The learned potential PET-MAD-S 1.6 cooled 6 melts of about 99 atoms (starting temperature 3200 to 3500 K) at 70 to 78 K/ps, with its pressure corrected to DFT's, to 45% of their starting temperature, and then to 300 K in a few ps. VASP, in r²SCAN+rVV10 without spin, then relaxed each glass's atoms and volume at 0 K. Springs kept the hot anions from pairing. So fast a quench leaves more disorder than a real glass has, and the composition may really crystallise or unmix.", "cell": "Number 1 of 6. One cell's values scatter about the glass's.", "atoms_in_the_cell": {"Ga": 17, "In": 13, "O": 56, "Zn": 11}, "structure": {"method": "A learned potential's quench, last relaxed in r²SCAN+rVV10 by our DFT code.", "cubic_cell_side_angstrom": 10.721, "positions_angstrom": {"Ga": [[0.38, 2.14, 7.63], [3.12, 9.48, 3.57], [0.01, 6.53, 10.71], [5.2, 1.21, 3.86], [8.65, 4.51, 0.61], [9.97, 8.08, 3.33], [0.32, 0.4, 3.39], [4.81, 5.91, 8.64], [6.13, 0.51, 0.87], [5.34, 8.14, 0.15], [2.51, 7.39, 9.66], [3.1, 1.73, 1.67], [7.67, 9.36, 9.07], [0.52, 4.84, 7.99], [1.49, 6.05, 5.16], [3.22, 8.32, 6.7], [10.45, 3.45, 4.84]], "In": [[5.79, 3.77, 10.72], [6.28, 6.16, 2.78], [6.77, 7.75, 6.49], [7.91, 2.04, 8.81], [0.14, 9.73, 8.72], [5.79, 0.06, 6.77], [6.66, 9.02, 3.51], [7.95, 5.42, 8.08], [4.66, 5.61, 5.28], [3.58, 2.91, 7.72], [1.35, 9.45, 1.06], [3.49, 10.54, 9.5], [10.68, 1.79, 0.31]], "O": [[4.45, 1.04, 8.16], [5.89, 7.25, 4.63], [10.14, 9.74, 4.23], [7.52, 0.15, 7.93], [10.03, 5.62, 9.14], [5.89, 1.65, 5.47], [9.79, 5.72, 1.24], [5.23, 6.39, 10.35], [10.35, 8.33, 1.57], [9.57, 8.79, 7.4], [2.4, 8.2, 2.46], [10.38, 0.28, 1.69], [1.25, 4.42, 4.38], [1.67, 3.61, 8.77], [4.07, 3.42, 1.07], [7.33, 10.28, 1.96], [8.77, 3.82, 4.22], [6.18, 1.91, 2.46], [3.61, 2.16, 3.48], [7.61, 3.41, 7.31], [5.68, 7.93, 1.92], [10.46, 3.63, 6.73], [3.06, 6.96, 5.36], [1.4, 0.11, 10.16], [0.49, 1.84, 4.43], [5.85, 5.81, 7.15], [2.56, 9.51, 5.29], [8.22, 7.37, 3.33], [4.97, 8.89, 7.0], [10.6, 0.43, 7.04], [4.41, 4.16, 9.14], [2.02, 5.99, 0.2], [0.79, 8.04, 9.94], [7.02, 4.6, 1.63], [7.33, 9.61, 5.47], [2.09, 0.1, 2.66], [2.04, 1.87, 6.72], [3.5, 8.67, 10.54], [4.16, 5.58, 3.02], [9.98, 2.13, 9.13], [9.15, 9.92, 9.99], [9.1, 2.84, 1.2], [0.94, 6.23, 6.93], [6.11, 4.39, 4.24], [3.63, 3.97, 5.97], [4.2, 0.55, 0.74], [3.31, 6.87, 8.14], [7.31, 7.63, 8.54], [4.84, 10.15, 3.71], [6.62, 1.84, 10.41], [7.63, 4.33, 9.8], [10.62, 6.85, 4.54], [2.25, 9.44, 7.93], [1.67, 2.64, 0.98], [8.42, 6.29, 6.24], [6.14, 9.67, 10.21]], "Zn": [[8.95, 9.74, 1.16], [2.54, 4.04, 10.59], [10.09, 7.26, 6.55], [7.81, 2.92, 2.67], [2.41, 2.85, 4.89], [8.75, 5.77, 4.4], [9.17, 10.11, 6.02], [2.99, 6.48, 1.91], [4.74, 3.73, 2.89], [1.7, 0.03, 6.35], [6.95, 3.34, 5.59]]}}, "density": {"method": "The volume that VASP's r²SCAN+rVV10 gave after the learned potential's quench.", "known_error": "It was 4% from the measured density (root mean square) in 45 oxide glasses and dense films.", "g_per_cm3": 5.78}, "thermal_conductivity": {"method": "Calculated by the harmonic theory of Allen and Feldman, in r²SCAN+rVV10 without spin, by our plane-wave PAW DFT code. That relaxed the cell's atoms again at its volume, to 0.003 eV/Å, and found its force constants by perturbation theory, at 500 eV and Γ. They were interpolated to 4×4×4 wavevectors, with the long-ranged forces of the Born charges. A mode's diffusivity sums its couplings to the others by the heat flux, and we gave that sum's delta function a Gaussian's standard deviation of 1 meV, which is four spacings of the lower half of the modes. The modes have Bose–Einstein statistics, and the structure is frozen at every temperature. Anharmonicity, the long free paths of sound waves, any electrons' heat and a film's interfaces are left out.", "known_error": "It usually reads low, and it failed its check on films. For about 55 bulk oxide glasses at room temperature, it gave a median 0.8 of the measured value, and 0.65 to 1.1 for eight in ten. About a quarter of those were measured as diffusivities, which we multiplied by our own heat capacities. For 19 oxide and nitride films the median was 0.8 too, but that range was 0.5 to 1.6, and it predicted the changes between one laboratory's films no better than assuming none. In–Zn and In–Ga–Zn oxides read 0.45 to 0.75, and no oxide of Hf or Zr could be checked. Other temperatures are nearly unchecked, and the cold values can be much lower still, as Si₃N₄'s was at 100 K.", "at_300_k_w_per_m_k": 0.777, "along_x_y_and_z_at_300_k_w_per_m_k": [0.754, 0.821, 0.757], "by_temperature_w_per_m_k": {"100 K": 0.462, "150 K": 0.594, "200 K": 0.679, "250 K": 0.737, "300 K": 0.777, "400 K": 0.826, "500 K": 0.853, "600 K": 0.869}}, "dielectric_response": {"method": "Perturbation theory in r²SCAN+rVV10 by our DFT code, on a shifted 2×2×2 mesh, with the ions' part from the harmonic modes at Γ. One soft mode can dominate that part in a cell.", "known_error": "These weren't themselves checked against measurements. In 356 oxide cells both constants were a median 2% above those of a method in VASP, whose static constant erred by about 25% against measured oxides. That one was 1.6 to 1.8 times too high for five of nine films with much La or Zr, and only 0.4 to 0.6 of the four highest measured constants, those of Nb₂O₅, SrTa₂O₆, LaLuO₃ and a bismuth borate.", "electronic_dielectric_constant": 3.96, "static_dielectric_constant": 14.2, "mean_born_charges_e": {"Ga": 2.87, "In": 3.22, "O": -2.03, "Zn": 2.11}}, "run_times": ["r²SCAN+rVV10 relaxation, perturbation theory with a field and Allen–Feldman sums in our DFT code (97 atoms): 608 s on 16 vCPUs (AMD EPYC)."]}